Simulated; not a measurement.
{"material": "amorphous Si₇₅C₂₅ at 2.384 g/cm³", "nominal_atomic_percent": {"C": 25.0, "Si": 75.0}, "how_its_cells_were_made": "Learned potentials (NEPs) cooled 6 melts of about 100 atoms (starting temperature 2800 to 3300 K) at 6.7 to 110 K/ps, at the stated density. Of several coolings of each, the amorphous one of lowest energy was annealed by the learned potential PET-MAD. The amorphous ones were 6 from the NEP fitted to PBEsol. VASP, in r²SCAN+rVV10 without spin, then relaxed each glass's atoms at 0 K. Springs hindered gas molecules from forming while it was hot. The density is an input. So fast a quench leaves far more dangling bonds than a real film has, and the composition may really crystallise or unmix.", "cells": 6, "density": {"method": "It's an input.", "g_per_cm3": 2.38}, "pressure": {"method": "The static pressure at that density, in r²SCAN+rVV10 by our DFT code.", "known_error": "It was within 1.5 GPa of VASP's in 19 films. It depends on the quench, and isn't a prediction of a deposited film's stress.", "gpa": -4.4}, "thermal_conductivity": {"method": "Calculated by the harmonic theory of Allen and Feldman, in r²SCAN+rVV10 without spin, by our plane-wave PAW DFT code. That relaxed each cell's atoms again at its volume, to 0.003 eV/Å, and found its force constants by perturbation theory, at 500 eV and the k-point (¼, ¼, ¼). They were interpolated to 4×4×4 wavevectors. The long-ranged forces of the Born charges are left out in every cell, where the filled and empty levels at that k-point, which may be a defect's, lie within 0.5 eV, and the levels there are smeared by 0.05 eV. A mode's diffusivity sums its couplings to the others by the heat flux, and we gave that sum's delta function a Gaussian's standard deviation of 1.2 to 1.3 meV, which is four spacings of the lower half of the modes. The modes have Bose–Einstein statistics, and the structure is frozen at every temperature. Anharmonicity, the long free paths of sound waves, any electrons' heat and a film's interfaces are left out.", "known_error": "It failed its check, and can read far too low. For 17 films of silicon nitride, silicon and carbon at room temperature, it gave a median 0.7 of the measured value, and 0.4 to 1.0 for eight in ten. It told them apart no better than one constant does. Hydrogenated silicon came out at a third of the measured value, and a bulk diamond-like carbon at under a tenth. Three carbon films read 0.8 to 1.5 at room temperature, and 0.4 to 0.9 at 100 K.", "numerical_tests": "In tests on ten networks' cells, more k-points moved the value at 300 K by 1% or less, and the Born charges' forces by up to 3%. Twice the atoms raised silicon's by 11%. VASP's force constants, with our own sum, agreed within about 1% in one cell.", "cautions": ["Some of these results are doubtful; see the notes after them."], "at_300_k_w_per_m_k": 0.753, "its_standard_error_over_the_cells": 0.02, "by_cell_at_300_k_w_per_m_k": {"1": 0.727, "2": 0.721, "3": 0.819, "4": 0.769, "5": 0.713, "6": 0.77}, "thermal_diffusivity_at_300_k_mm2_per_s": 0.424, "by_temperature_w_per_m_k": {"100 K": 0.395, "150 K": 0.556, "200 K": 0.654, "250 K": 0.715, "300 K": 0.753, "400 K": 0.797, "500 K": 0.82, "600 K": 0.833}, "notes_on_the_results": {"cautions": ["In every cell, halving or doubling the Gaussian changes the value at 100 K by 13 to 17%."]}}, "minimum_thermal_conductivity": {"method": "Cahill and Pohl's formula, for comparison, with the speeds of sound from Voigt's averages of VASP's r²SCAN+rVV10 elastic constants. For those a learned potential proposed how the ions follow a strain.", "known_error": "For 17 films, the value at 300 K was a median 0.75 of the measured one, and 0.55 to 1.5 for eight in ten. It told them apart no better than one constant does.", "longitudinal_and_transverse_speeds_km_per_s": [8.06, 4.98], "at_300_k_w_per_m_k": 1.2, "at_high_temperature_w_per_m_k": 1.5}, "thermodynamics": {"method": "Our harmonic sums over the same r²SCAN+rVV10 modes of our DFT code, at constant volume.", "known_error": "They weren't checked against measurements. They leave out anharmonicity, expansion, the glass transition and the configurational entropy.", "heat_capacity_j_per_g_k": {"100 K": 0.248, "150 K": 0.423, "200 K": 0.562, "250 K": 0.667, "300 K": 0.745, "400 K": 0.846, "500 K": 0.905, "600 K": 0.941}, "vibrational_entropy_at_300_k_j_per_k_and_mole_of_atoms": 16.0, "zero_point_energy_mev_per_atom": 76.6}, "vibrations": {"method": "Our sums over the same harmonic r²SCAN+rVV10 modes and Allen–Feldman diffusivities of our DFT code, with the cells pooled. A participation ratio is 1 where all atoms share a mode's energy equally.", "known_error": "They weren't checked against measurements. In four cells of various glasses, VASP's wavenumbers agreed within about 5 cm⁻¹ (root mean square). So small a cell describes the lowest band poorly, and overstates a localised mode's participation ratio.", "columns": ["per cent of the modes", "their mean diffusivity in mm²/s", "per cent of the conductivity at 300 K", "their mean participation ratio at Γ"], "by_wavenumber_per_cm": {"0 to 100": [2.1, 2.183, 15.1, 0.2], "100 to 200": [16.2, 0.621, 31.6, 0.39], "200 to 300": [17.5, 0.508, 26.0, 0.46], "300 to 400": [17.7, 0.38, 17.6, 0.42], "400 to 500": [17.7, 0.194, 7.9, 0.32], "500 to 600": [7.3, 0.065, 0.9, 0.14], "600 to 700": [7.6, 0.038, 0.4, 0.08], "700 to 800": [7.9, 0.039, 0.4, 0.09], "800 to 900": [4.4, 0.03, 0.1, 0.06], "900 to 1000": [1.4, 0.012, 0.0, 0.03], "1000 to 1100": [0.1, 0.0, 0.0, 0.01], "1200 to 1300": [0.1, 0.0, 0.0, 0.01]}}, "run_times": ["r²SCAN+rVV10 relaxation, perturbation theory and Allen–Feldman sums in our DFT code, 6 runs (100 atoms): 410 to 657 s each on 16 vCPUs (AMD EPYC)."]}